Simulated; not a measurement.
{"material": "amorphous SiO₂/largely crystalline HfO₂ with an oxide layer of 75% Ti and 25% Te", "family": "dipole layers between amorphous silica and largely crystalline hafnia", "design": {"dopant": "Ti", "codopant": "Te", "share": 25}, "added_cations_1e14_per_cm2": {"Te": 1.81, "Ti": 5.44}, "method": "Learned potentials made this structure. NEP89 quenched the two films, and PET-MAD relaxed them, and then, with every mass set to 25 u, melted the middle of the stack at 5000 K, held it at 3200 K for 4.5 ps, cooled it to 1400 K in 9 ps and then to 100 K, and relaxed it. r²SCAN at 500 eV (PAW, Γ point, dipole correction) then relaxed it for up to 12 steps, towards 0.12 eV/Å. Atoms tagged 0 stayed where the potentials put them, and those tagged 2 moved as one body. The undoped stacks' and crystalline oxides' values were calculated beforehand in the DFT code, with the same PAW files. A threshold shift is the vacuum step of a blank, which is the same stack with a layer of HfO₂, less this stack's.", "check_against_measurements": "This method missed its check: for six elements, differences between mean shifts were 0.32 V off, where 0.25 was allowed and predicting no change gives 0.44. That supports a large change's direction, and not its size. The other quantities are unchecked. No measured shift was compared for Te. Measured with Ti alone, in other stacks: about +0.25 V for 1 nm of its oxide (Maeng et al., Applied Physics Letters 96, 082905, 2010).", "limits": "There is no silicon channel, gate metal or fixed charge, and the layer was put at the interface by hand. The potentials have no explicit long-range electrostatics. PET-MAD's energies favour large dipoles more than r²SCAN's do, so it probably exaggerates differences between layers. The slab's free faces can set its gap. The melt's height is fixed by an assumed volume for each oxide, which the added thickness mostly repeats.", "note": "This is one small glass. Its step scatters from glass to glass by 0.6 to 1.2 V, depending on the layer, so only the mean of many is a prediction. A state's shares are as the DFT code divides it among the atoms, and another division would give other shares.", "zero_of_the_shifts": "The blank only adds HfO₂ to HfO₂, which should shift nothing, yet its vacuum step lies 0.26 ± 0.05 V from that of the stack with no layer, for an unknown cause. So the zero of these shifts is unsure by about that much, and those from the blank were mostly more negative than the measured ones.", "threshold_shift_of_all_cells_V": {"mean": -0.373, "standard_error": 0.063, "cells": 126, "mean_from_the_stack_with_no_layer": -0.104}, "r2SCAN": {"vacuum_step_hafnia_less_silica_eV": -1.151, "slab_gap_eV": 3.405, "highest_filled_state_shares": {"O": 0.86, "Si": 0.01, "Hf": 0.02, "Te": 0.09, "Ti": 0.02}, "lowest_empty_state_shares": {"O": 0.2, "Si": 0.0, "Hf": 0.04, "Te": 0.0, "Ti": 0.77}, "threshold_shift_V": 0.144, "largest_force_left_eV_per_angstrom": 0.095, "dopants": {"Te": {"effective_coordination_number": 3.16, "oxygen_bond_angstrom": 1.925, "share_of_its_oxygens_on_Si": 0.33, "share_of_its_oxygens_on_Hf": 0.5}, "Ti": {"effective_coordination_number": 4.21, "oxygen_bond_angstrom": 1.855, "share_of_its_oxygens_on_Si": 0.09, "share_of_its_oxygens_on_Hf": 0.64}}, "Si_O_Si_bridges": 46, "oxygens_on_one_Si": 4, "O_O_bonds": 0}, "structure_from_the_learned_potentials": {"cell_angstrom": [10.5, 10.5, 29.0], "elements": "O Si O Si O O O O O O Si O Si O O O O Si O Si O O O Si O O Si O O O O Si Si Si O O Si O Si O O O O O O O Si Si Si O Si O Si Si O Si O O O O Si O Si Si O O O O O O Si O O Hf O O Hf Hf Hf Hf O Hf O O Hf O Hf Hf Hf Hf O Hf O O O Hf O O Hf Hf O O O O O O O O O O O Hf Hf O O O O O Hf O Hf Hf O Hf Hf O O O Hf O O O O O O O Hf O O O O O O O O Te O O O O O O Ti Ti O O Ti O Ti O O Ti Ti O O Te O O", "tags": "011100111010010010100100011001100000111000110001110100000111101111111011211212222112122221111221122112222122121211212221211211122221121111121211111111111111111111111111", "positions_angstrom": [[3.092, 1.121, 7.5], [9.849, 8.682, 11.423], [5.427, 5.771, 9.578], [5.85, 9.2, 10.582], [2.183, 6.984, 5.709], [3.866, 6.94, 7.75], [1.783, 2.257, 9.476], [9.886, 8.175, 9.862], [2.976, 0.994, 11.51], [9.058, 6.115, 8.418], [3.064, 10.035, 10.793], [5.565, 9.463, 7.342], [1.804, 0.98, 8.466], [0.301, 5.796, 10.357], [3.583, 2.873, 5.686], [0.832, 9.074, 6.348], [9.542, 1.609, 9.815], [8.568, 6.41, 6.908], [2.026, 10.177, 9.495], [7.041, 9.083, 7.904], [3.903, 4.361, 7.983], [0.308, 7.667, 12.249], [1.005, 6.893, 8.021], [4.42, 4.039, 6.469], [9.868, 6.897, 6.019], [5.506, 7.789, 11.24], [6.983, 1.27, 11.593], [9.535, 0.22, 5.34], [8.294, 2.97, 7.969], [0.627, 2.176, 11.848], [4.498, 9.849, 10.028], [8.001, 0.454, 5.872], [0.483, 0.132, 6.074], [3.167, 1.306, 5.895], [6.786, 10.088, 5.134], [8.024, 4.979, 6.285], [3.068, 5.126, 11.566], [7.203, 5.873, 11.586], [8.224, 4.693, 12.021], [7.524, 7.674, 7.15], [7.779, 2.079, 5.694], [0.487, 0.898, 7.521], [7.005, 8.974, 9.485], [9.641, 5.273, 12.565], [7.997, 10.326, 7.402], [5.934, 3.531, 6.676], [3.774, 6.914, 6.105], [8.305, 2.634, 9.55], [2.079, 2.26, 11.077], [3.05, 8.979, 12.047], [7.532, 3.424, 6.618], [4.557, 5.532, 12.069], [3.947, 5.738, 8.856], [5.308, 9.598, 5.745], [4.627, 8.132, 5.394], [0.841, 7.464, 6.497], [4.285, 0.281, 5.328], [6.954, 1.833, 10.069], [6.454, 10.245, 11.676], [8.428, 8.671, 12.153], [9.934, 1.2, 11.337], [4.343, 5.45, 5.641], [10.338, 6.766, 9.167], [5.712, 6.201, 11.119], [8.454, 3.84, 10.641], [1.852, 5.639, 12.495], [2.933, 3.536, 11.496], [2.902, 5.778, 10.07], [8.528, 1.33, 12.155], [1.712, 0.873, 5.263], [0.394, 6.083, 11.958], [6.032, 2.064, 12.622], [3.668, 3.169, 21.859], [1.206, 1.633, 18.562], [2.61, 3.219, 18.223], [8.868, 8.415, 23.813], [3.761, 2.842, 16.457], [10.165, 3.164, 23.442], [2.254, 8.417, 22.341], [4.917, 3.165, 23.443], [6.389, 10.165, 22.051], [9.298, 10.112, 19.69], [2.075, 1.34, 16.476], [8.917, 6.664, 21.856], [4.119, 10.102, 19.822], [8.868, 1.417, 23.813], [10.165, 6.664, 23.441], [10.166, 10.164, 23.442], [7.502, 1.414, 22.338], [1.344, 8.307, 18.411], [6.089, 5.235, 16.276], [6.454, 1.658, 18.387], [3.405, 4.78, 16.204], [8.917, 10.163, 21.856], [3.619, 8.417, 23.817], [6.514, 5.007, 18.358], [7.779, 6.627, 18.249], [3.619, 4.921, 23.817], [2.253, 4.918, 22.342], [3.876, 6.668, 19.751], [5.076, 4.946, 19.904], [0.809, 4.915, 23.864], [3.619, 1.418, 23.816], [8.869, 4.916, 23.814], [1.14, 6.666, 22.052], [5.78, 10.195, 18.575], [8.919, 3.165, 21.855], [6.062, 8.414, 23.861], [7.566, 1.217, 16.817], [6.39, 3.164, 22.053], [8.377, 8.707, 15.058], [4.916, 10.164, 23.442], [3.918, 3.25, 19.782], [7.832, 8.438, 20.204], [6.061, 1.414, 23.864], [8.36, 9.504, 17.931], [1.14, 3.165, 22.054], [1.14, 10.167, 22.053], [7.503, 4.914, 22.338], [4.97, 1.55, 19.936], [2.252, 1.416, 22.342], [9.159, 6.682, 19.75], [2.553, 8.431, 20.174], [7.502, 8.415, 22.338], [6.59, 8.313, 18.469], [2.476, 4.906, 20.211], [0.534, 10.24, 18.451], [3.668, 10.166, 21.858], [4.916, 6.664, 23.442], [6.389, 6.664, 22.051], [3.668, 6.668, 21.857], [7.791, 4.964, 20.211], [7.745, 1.368, 20.033], [0.811, 8.415, 23.865], [5.157, 3.306, 17.984], [2.481, 1.357, 20.106], [9.104, 3.256, 19.731], [5.129, 6.698, 18.055], [7.724, 3.371, 18.262], [0.811, 1.414, 23.866], [10.207, 1.524, 19.926], [6.061, 4.914, 23.864], [0.114, 6.511, 18.209], [0.142, 3.421, 18.254], [10.055, 0.516, 15.886], [6.665, 2.574, 14.369], [5.824, 8.693, 16.543], [4.841, 2.949, 14.727], [2.521, 6.542, 18.266], [4.915, 1.173, 16.763], [5.732, 8.594, 13.685], [10.467, 10.185, 11.479], [4.563, 6.131, 16.215], [7.442, 9.211, 13.648], [7.586, 3.983, 13.318], [7.328, 0.377, 14.433], [3.975, 8.506, 13.709], [3.585, 9.798, 15.029], [4.531, 9.906, 16.669], [10.361, 8.358, 19.902], [1.254, 8.82, 16.353], [8.392, 10.284, 16.145], [1.129, 5.022, 18.767], [3.261, 9.586, 18.012], [5.129, 8.298, 20.004], [1.295, 10.392, 15.36], [3.842, 7.051, 14.726], [10.353, 4.972, 20.131]]}, "structure_after_r2SCAN": {"cell_angstrom": [10.5, 10.5, 29.0], "elements": "O Si O Si O O O O O O Si O Si O O O O Si O Si O O O Si O O Si O O O O Si Si Si O O Si O Si O O O O O O O Si Si Si O Si O Si Si O Si O O O O Si O Si Si O O O O O O Si O O Hf O O Hf Hf Hf Hf O Hf O O Hf O Hf Hf Hf Hf O Hf O O O Hf O O Hf Hf O O O O O O O O O O O Hf Hf O O O O O Hf O Hf Hf O Hf Hf O O O Hf O O O O O O O Hf O O O O O O O O Te O O O O O O Ti Ti O O Ti O Ti O O Ti Ti O O Te O O", "tags": "011100111010010010100100011001100000111000110001110100000111101111111011211212222112122221111221122112222122121211212221211211122221121111121211111111111111111111111111", "positions_angstrom": [[3.092, 1.121, 7.5], [9.759, 8.678, 11.438], [5.42, 5.812, 9.57], [5.819, 9.223, 10.561], [2.183, 6.984, 5.709], [3.866, 6.94, 7.75], [1.771, 2.252, 9.476], [9.846, 8.172, 9.875], [2.957, 0.964, 11.464], [9.058, 6.115, 8.418], [3.015, 10.022, 10.706], [5.565, 9.463, 7.342], [1.804, 0.98, 8.466], [0.282, 5.802, 10.361], [3.583, 2.873, 5.686], [0.832, 9.074, 6.348], [9.528, 1.637, 9.817], [8.568, 6.41, 6.908], [1.979, 10.156, 9.435], [7.041, 9.083, 7.904], [3.903, 4.361, 7.983], [0.207, 7.653, 12.276], [1.005, 6.893, 8.021], [4.42, 4.039, 6.469], [9.868, 6.897, 6.019], [5.485, 7.825, 11.254], [6.926, 1.331, 11.569], [9.535, 0.22, 5.34], [8.294, 2.97, 7.969], [0.612, 2.147, 11.858], [4.464, 9.842, 9.979], [8.001, 0.454, 5.872], [0.483, 0.132, 6.074], [3.167, 1.306, 5.895], [6.786, 10.088, 5.134], [8.024, 4.979, 6.285], [3.047, 5.118, 11.564], [7.198, 5.941, 11.549], [8.167, 4.728, 12.004], [7.524, 7.674, 7.15], [7.779, 2.079, 5.694], [0.487, 0.898, 7.521], [6.987, 8.979, 9.483], [9.603, 5.24, 12.566], [7.997, 10.326, 7.402], [5.934, 3.531, 6.676], [3.774, 6.914, 6.105], [8.285, 2.65, 9.548], [2.059, 2.247, 11.078], [2.871, 8.921, 11.879], [7.532, 3.424, 6.618], [4.548, 5.523, 12.046], [3.947, 5.738, 8.856], [5.308, 9.598, 5.745], [4.627, 8.132, 5.394], [0.841, 7.464, 6.497], [4.285, 0.281, 5.328], [6.929, 1.849, 10.028], [6.402, 10.301, 11.632], [8.338, 8.7, 12.172], [9.885, 1.209, 11.34], [4.343, 5.45, 5.641], [10.33, 6.776, 9.169], [5.689, 6.237, 11.115], [8.399, 3.868, 10.629], [1.816, 5.63, 12.478], [2.907, 3.523, 11.513], [2.89, 5.753, 10.06], [8.47, 1.401, 12.137], [1.712, 0.873, 5.263], [0.35, 6.075, 11.964], [5.899, 2.162, 12.495], [3.08, 3.345, 21.669], [0.668, 1.805, 18.334], [2.131, 3.307, 17.957], [8.28, 8.591, 23.624], [3.317, 3.046, 16.234], [9.577, 3.34, 23.252], [1.666, 8.593, 22.151], [4.329, 3.341, 23.253], [5.801, 10.341, 21.861], [8.731, 10.305, 19.525], [1.61, 1.49, 16.227], [8.33, 6.84, 21.666], [3.56, 10.269, 19.647], [8.28, 1.593, 23.623], [9.577, 6.84, 23.251], [9.578, 10.34, 23.252], [6.914, 1.591, 22.148], [0.761, 8.502, 18.242], [5.739, 5.412, 16.108], [5.928, 1.81, 18.196], [3.064, 5.001, 16.04], [8.329, 10.34, 21.666], [3.031, 8.594, 23.627], [5.986, 5.153, 18.239], [7.212, 6.805, 18.087], [3.031, 5.097, 23.628], [1.665, 5.094, 22.152], [3.309, 6.815, 19.563], [4.504, 5.089, 19.759], [0.222, 5.091, 23.674], [3.031, 1.594, 23.626], [8.281, 5.092, 23.624], [0.552, 6.843, 21.863], [5.199, 10.354, 18.35], [8.331, 3.341, 21.665], [5.474, 8.59, 23.672], [7.068, 1.352, 16.656], [5.802, 3.34, 21.863], [7.964, 8.774, 15.096], [4.328, 10.34, 23.253], [3.355, 3.394, 19.582], [7.25, 8.615, 20.03], [5.473, 1.59, 23.674], [7.793, 9.661, 17.791], [0.552, 3.341, 21.864], [0.552, 10.343, 21.864], [6.915, 5.091, 22.148], [4.422, 1.708, 19.742], [1.664, 1.592, 22.152], [8.582, 6.893, 19.574], [1.991, 8.619, 19.983], [6.914, 8.591, 22.148], [6.024, 8.477, 18.282], [1.895, 5.044, 20.003], [-0.038, 10.42, 18.281], [3.08, 10.342, 21.668], [4.328, 6.84, 23.252], [5.801, 6.84, 21.861], [3.081, 6.844, 21.668], [7.221, 5.141, 20.024], [7.191, 1.512, 19.857], [0.223, 8.591, 23.676], [4.661, 3.473, 17.801], [1.908, 1.551, 19.91], [8.583, 3.437, 19.555], [4.585, 6.782, 17.899], [7.206, 3.514, 18.105], [0.223, 1.59, 23.676], [9.664, 1.718, 19.716], [5.473, 5.09, 23.674], [-0.485, 6.726, 18.031], [-0.37, 3.622, 18.08], [9.64, 0.727, 15.782], [6.344, 2.759, 14.263], [5.128, 8.721, 16.385], [4.526, 3.176, 14.519], [1.92, 6.724, 18.122], [4.426, 1.351, 16.521], [5.42, 8.851, 13.63], [10.38, 10.183, 11.487], [4.251, 6.335, 16.0], [7.2, 9.267, 13.579], [7.436, 4.061, 13.281], [7.142, 0.459, 14.277], [3.669, 8.655, 13.595], [3.051, 9.926, 14.867], [3.967, 10.086, 16.522], [9.794, 8.55, 19.75], [0.743, 8.992, 16.174], [7.991, 10.46, 16.007], [0.54, 5.25, 18.592], [2.672, 9.826, 17.847], [4.553, 8.456, 19.793], [0.829, 10.545, 15.158], [3.526, 7.126, 14.43], [9.776, 5.179, 19.959]]}, "run_times": ["melt and quench of 2 cells with the learned potential PET-MAD, 64 runs (168 atoms): 2,744 to 5,994 s each on 4 vCPUs (AMD EPYC, Intel Xeon).", "r²SCAN relaxation, 128 runs (168 atoms): 97 to 1,153 s each on 16 vCPUs (AMD EPYC, Intel Xeon).", "HSE06 single point, 4 runs (168 atoms): 422 to 689 s each on 16 vCPUs (AMD EPYC, Intel Xeon)."]}